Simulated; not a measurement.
{"formula": "Ag5RhBr12", "space_group": "C2/m", "property": "Bader charges", "method": {"name": "r²SCAN+rVV10, with Bader's analysis of the density", "program": "our DFT code", "known_error": "In our tests on over 100 crystals, our DFT code's and VASP's mean charges of an element differed by 0.01 e in the median, and by about 0.3 e at most, in perchlorates, where our DFT code's match a calculation with all the electrons."}, "notes": ["Sites are numbered by element in the order of the structure's list, and are given only where an element's atoms differ by 0.05 e or more.", "A Bader charge is not an oxidation state: in a salt it's usually smaller, and in an alloy it also counts how the atoms share the space.", "Our own script averages the atoms' charges, and gives any maximum of the density on a bond between two like atoms of a non-metal or metalloid to those atoms.", "Electrons between the atoms, as in an electride, count as an atom's unless the density has a maximum there.", "The remaining notes are on the crystal's structure and ground state.", "Without a U, r²SCAN+rVV10 can turn an insulating oxide or halide with moments into a metal.", "r²SCAN+rVV10 can give a metal moments that are too large, or that the real one lacks, and can choose the wrong order."], "caution": "The crystal's structure or ground state is in some doubt; see the notes after the results.", "structure": {"cell": {"a": 6.675, "b": 11.935, "c": 12.072, "beta": 99.8}, "sites": [["Ag", "2a", 0, 0, 0], ["Ag", "4g", 0, 0.3306, 0], ["Ag", "4h", 0, 0.1647, 0.5], ["Rh", "2d", 0, 0.5, 0.5], ["Br", "4i", 0.1633, 0, 0.3735], ["Br", "4i", 0.2706, 0, 0.8708], ["Br", "8j", 0.1191, 0.3527, 0.3807], ["Br", "8j", 0.2284, 0.1684, 0.132]], "relaxed_in": "r²SCAN+rVV10", "starting_structure": "a calculated one from the Alexandria database"}, "values": {"mean_charges_e": {"Ag": 0.63, "Rh": 0.74, "Br": -0.32}, "charges_of_unlike_sites_e": {"Ag1": 0.65, "Ag2": 0.66, "Ag3": 0.58, "Br1": -0.31, "Br2": -0.35, "Br3": -0.29, "Br4": -0.34}, "mean_basin_volumes_Å3": {"Ag": 18.1, "Rh": 14.4, "Br": 30.7}}, "ground_state": {"method": "r²SCAN+rVV10", "program": "our DFT code", "energy_above_hull_meV_per_atom": 35, "magnetic_order": "ferromagnetic", "kind_of_order_is_decided_in_this_method": false}, "notes_on_the_results": {"notes": ["The remaining notes are on the crystal's structure and ground state.", "The magnetic order is undecided, since the lowest states are too close to rank with confidence."]}, "run_times": {"this_property": ["Our DFT code, r²SCAN+rVV10 single point with Bader charges (18 atoms, 240 k-points, spin-polarised): 2.5 min on 16 vCPUs (Intel Xeon)."]}}